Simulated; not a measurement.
{"material": "amorphous SiO₂/largely crystalline HfO₂ with an oxide layer of 75% Lu and 25% Sc", "family": "dipole layers between amorphous silica and largely crystalline hafnia", "design": {"dopant": "Sc", "codopant": "Lu", "share": 75}, "added_cations_1e14_per_cm2": {"Lu": 5.44, "Sc": 1.81}, "method": "Learned potentials made this structure. NEP89 quenched the two films, and PET-MAD relaxed them, and then, with every mass set to 25 u, melted the middle of the stack at 5000 K, held it at 3200 K for 4.5 ps, cooled it to 1400 K in 9 ps and then to 100 K, and relaxed it. r²SCAN at 500 eV (PAW, Γ point, dipole correction) then relaxed it for up to 12 steps, towards 0.12 eV/Å. Atoms tagged 0 stayed where the potentials put them, and those tagged 2 moved as one body. The undoped stacks' and crystalline oxides' values were calculated beforehand in the DFT code, with the same PAW files. A threshold shift is the vacuum step of a blank, which is the same stack with a layer of HfO₂, less this stack's.", "check_against_measurements": "This method missed its check: for six elements, differences between mean shifts were 0.32 V off, where 0.25 was allowed and predicting no change gives 0.44. That supports a large change's direction, and not its size. The other quantities are unchecked. No measured shift was compared for Lu. Measured with Sc alone, in other stacks: −0.05 V for a whole film of its oxide, with fixed charge taken out (Adachi et al., ECS Transactions 11(4), 157, 2007).", "limits": "There is no silicon channel, gate metal or fixed charge, and the layer was put at the interface by hand. The potentials have no explicit long-range electrostatics. PET-MAD's energies favour large dipoles more than r²SCAN's do, so it probably exaggerates differences between layers. The slab's free faces can set its gap. The melt's height is fixed by an assumed volume for each oxide, which the added thickness mostly repeats.", "note": "This is one small glass. Its step scatters from glass to glass by 0.6 to 1.2 V, depending on the layer, so only the mean of many is a prediction. A state's shares are as the DFT code divides it among the atoms, and another division would give other shares.", "zero_of_the_shifts": "The blank only adds HfO₂ to HfO₂, which should shift nothing, yet its vacuum step lies 0.26 ± 0.05 V from that of the stack with no layer, for an unknown cause. So the zero of these shifts is unsure by about that much, and those from the blank were mostly more negative than the measured ones. This layer's mean shift is negative from the blank and positive from the stack with no layer, so the calculation doesn't show which way it moves a threshold.", "threshold_shift_of_all_cells_V": {"mean": -0.256, "standard_error": 0.078, "cells": 124, "mean_from_the_stack_with_no_layer": 0.012}, "r2SCAN": {"vacuum_step_hafnia_less_silica_eV": -1.131, "slab_gap_eV": 4.405, "highest_filled_state_shares": {"Si": 0.01, "O": 0.89, "Hf": 0.02, "Lu": 0.08, "Sc": 0.01}, "lowest_empty_state_shares": {"Si": 0.0, "O": 0.4, "Hf": 0.59, "Lu": 0.0, "Sc": 0.0}, "threshold_shift_V": -0.782, "largest_force_left_eV_per_angstrom": 1.1, "dopants": {"Lu": {"effective_coordination_number": 5.16, "oxygen_bond_angstrom": 2.199, "share_of_its_oxygens_on_Si": 0.41, "share_of_its_oxygens_on_Hf": 0.74}, "Sc": {"effective_coordination_number": 4.34, "oxygen_bond_angstrom": 2.045, "share_of_its_oxygens_on_Si": 0.6, "share_of_its_oxygens_on_Hf": 0.5}}, "Si_O_Si_bridges": 40, "oxygens_on_one_Si": 16, "O_O_bonds": 0}, "structure_from_the_learned_potentials": {"cell_angstrom": [10.5, 10.5, 29.0], "elements": "Si Si O O O O Si Si O Si Si Si O O Si O O O O O Si Si Si O Si Si O O Si Si O Si O O O O O Si Si O O O O O O O O O O O Si O Si O O O Si O O O Si O O O O O O O O Si Si O O O O O O O O Hf Hf O Hf Hf O O Hf O O Hf Hf O O O Hf O O O O O O O Hf O O Hf Hf Hf Hf O O Hf Hf O O O Hf Hf O O O O O O Hf O O Hf Hf O O O O Hf O O Hf O O O Hf O Hf O Lu Sc Lu O O O O O Sc O Lu O O O O Lu O O Lu Lu", "tags": "01010001011101111101010101100000111011110001101110110101101000011001101012222211222222211221121212121111111222211221222111212212121221111122111111111111111111111111", "positions_angstrom": [[0.085, 1.847, 6.304], [1.133, 8.244, 9.323], [5.733, 1.923, 8.966], [9.353, 3.674, 12.269], [9.48, 2.924, 5.672], [9.494, 8.159, 6.243], [8.336, 3.964, 6.299], [1.068, 7.621, 16.68], [6.788, 7.422, 6.014], [3.396, 6.246, 13.194], [6.68, 1.798, 10.298], [2.461, 2.057, 14.849], [6.843, 3.628, 5.725], [3.333, 0.472, 11.563], [4.761, 7.488, 11.172], [1.928, 6.781, 13.65], [3.428, 6.684, 11.611], [0.85, 1.107, 11.551], [8.656, 5.58, 6.195], [1.667, 9.312, 12.947], [0.212, 9.227, 6.595], [10.015, 4.531, 11.074], [4.4, 2.756, 8.571], [6.537, 5.434, 14.2], [8.275, 7.118, 6.675], [8.849, 7.015, 9.777], [1.652, 9.246, 10.458], [4.267, 8.167, 5.232], [3.259, 9.254, 5.982], [3.869, 7.798, 8.351], [1.657, 8.867, 5.871], [5.261, 3.991, 5.986], [5.967, 6.594, 11.802], [8.862, 5.507, 10.396], [2.066, 0.505, 15.028], [4.216, 2.88, 5.36], [3.826, 2.468, 15.766], [4.853, 0.011, 12.036], [8.553, 8.498, 12.472], [3.608, 3.189, 9.891], [1.594, 2.156, 5.754], [10.28, 0.24, 6.108], [2.362, 7.375, 8.778], [4.856, 7.832, 9.621], [1.201, 8.495, 15.282], [8.092, 7.309, 8.296], [8.296, 1.712, 9.711], [2.624, 2.486, 13.338], [6.865, 2.76, 11.579], [3.715, 9.208, 7.553], [6.184, 6.814, 13.42], [8.253, 7.947, 10.958], [5.203, 6.975, 5.911], [7.331, 7.98, 13.471], [8.313, 3.641, 7.88], [6.035, 0.457, 11.039], [1.831, 10.323, 11.622], [0.012, 2.103, 7.905], [10.447, 7.267, 9.735], [4.516, 6.73, 7.351], [3.172, 1.799, 6.031], [5.078, 5.465, 5.286], [3.427, 1.845, 7.642], [1.02, 4.874, 11.476], [10.248, 3.41, 9.892], [3.462, 0.288, 5.475], [4.916, 3.97, 7.598], [4.94, 0.262, 13.649], [4.731, 8.901, 11.959], [9.313, 2.744, 8.773], [0.911, 8.04, 13.699], [0.502, 9.185, 8.213], [0.026, 8.06, 17.853], [4.249, 4.363, 21.955], [1.772, 2.608, 23.713], [4.581, 6.113, 23.767], [9.831, 2.606, 23.767], [1.772, 6.11, 23.714], [8.987, 2.632, 16.394], [10.033, 1.242, 15.644], [3.138, 9.61, 22.24], [7.021, 9.611, 23.711], [5.726, 7.859, 23.341], [0.475, 4.355, 23.342], [4.249, 0.861, 21.956], [1.721, 7.86, 21.754], [0.474, 7.856, 23.341], [2.889, 9.431, 19.988], [8.074, 9.61, 20.066], [0.477, 0.856, 23.343], [8.389, 9.609, 22.24], [9.028, 1.717, 13.895], [5.603, 6.022, 19.711], [9.501, 0.857, 21.955], [4.883, 4.348, 15.371], [6.971, 7.856, 21.754], [2.792, 2.621, 20.13], [1.772, 9.608, 23.713], [0.079, 1.007, 17.891], [7.023, 6.112, 23.714], [2.621, 4.274, 18.145], [0.304, 9.662, 19.733], [6.703, 4.384, 19.663], [6.218, 2.842, 14.878], [8.06, 4.494, 18.182], [1.472, 7.926, 19.671], [1.397, 4.355, 19.716], [3.138, 6.112, 22.24], [5.724, 0.859, 23.342], [4.58, 9.609, 23.767], [7.019, 2.608, 23.712], [4.214, 9.73, 18.271], [9.239, 9.752, 18.26], [9.832, 6.107, 23.765], [1.721, 4.359, 21.757], [5.44, 0.928, 17.857], [8.388, 2.606, 22.241], [8.388, 6.107, 22.24], [4.578, 2.612, 23.768], [5.571, 9.731, 19.802], [5.574, 2.711, 19.755], [8.122, 6.138, 20.127], [9.499, 4.355, 21.956], [8.09, 2.668, 20.127], [3.138, 2.611, 22.24], [6.971, 0.858, 21.756], [0.281, 2.614, 19.865], [5.723, 4.36, 23.343], [9.28, 2.69, 18.392], [6.968, 4.361, 21.757], [8.055, 7.837, 18.149], [1.721, 0.861, 21.755], [9.499, 7.858, 21.953], [9.258, 6.139, 18.445], [5.291, 4.35, 17.384], [2.792, 6.198, 20.027], [6.688, 0.945, 19.672], [0.068, 4.378, 18.054], [4.25, 7.861, 21.953], [9.831, 9.607, 23.766], [1.422, 0.91, 19.588], [0.267, 6.22, 19.776], [6.622, 7.883, 19.6], [8.044, 0.944, 18.253], [7.578, 3.494, 13.44], [1.508, 4.564, 16.473], [4.02, 2.604, 18.304], [3.874, 4.773, 13.486], [0.43, 6.219, 16.254], [4.484, 9.742, 16.202], [2.815, 0.79, 18.169], [4.609, 7.242, 13.957], [9.361, 1.416, 11.999], [5.142, 7.919, 18.132], [2.223, 3.126, 11.433], [9.93, 7.818, 13.154], [9.167, 10.07, 16.218], [2.418, 7.767, 17.63], [3.298, 5.47, 16.009], [5.67, 0.996, 15.701], [1.177, 2.808, 15.552], [8.793, 10.057, 12.314], [3.42, 9.41, 14.56], [4.047, 6.086, 18.14]]}, "structure_after_r2SCAN": {"cell_angstrom": [10.5, 10.5, 29.0], "elements": "Si Si O O O O Si Si O Si Si Si O O Si O O O O O Si Si Si O Si Si O O Si Si O Si O O O O O Si Si O O O O O O O O O O O Si O Si O O O Si O O O Si O O O O O O O O Si Si O O O O O O O O Hf Hf O Hf Hf O O Hf O O Hf Hf O O O Hf O O O O O O O Hf O O Hf Hf Hf Hf O O Hf Hf O O O Hf Hf O O O O O O Hf O O Hf Hf O O O O Hf O O Hf O O O Hf O Hf O Lu Sc Lu O O O O O Sc O Lu O O O O Lu O O Lu Lu", "tags": "01010001011101111101010101100000111011110001101110110101101000011001101012222211222222211221121212121111111222211221222111212212121221111122111111111111111111111111", "positions_angstrom": [[0.085, 1.847, 6.304], [1.16, 8.278, 9.336], [5.733, 1.923, 8.966], [9.129, 4.282, 12.519], [9.48, 2.924, 5.672], [9.494, 8.159, 6.243], [8.336, 3.964, 6.299], [0.703, 8.29, 16.436], [6.788, 7.422, 6.014], [3.436, 6.606, 13.313], [6.81, 1.678, 10.143], [2.051, 2.706, 14.82], [6.843, 3.628, 5.725], [3.448, 0.609, 11.455], [4.805, 7.577, 11.179], [2.085, 7.406, 13.728], [3.451, 6.846, 11.687], [0.932, 1.338, 11.243], [8.656, 5.58, 6.195], [1.651, 9.83, 12.861], [0.212, 9.227, 6.595], [9.841, 4.676, 11.141], [4.4, 2.756, 8.571], [6.59, 5.562, 14.242], [8.275, 7.118, 6.675], [8.857, 7.086, 9.736], [1.753, 9.32, 10.409], [4.267, 8.167, 5.232], [3.259, 9.254, 5.982], [3.869, 7.798, 8.351], [1.657, 8.867, 5.871], [5.261, 3.991, 5.986], [6.035, 6.672, 11.755], [8.824, 5.562, 10.234], [1.548, 1.187, 15.195], [4.216, 2.88, 5.36], [3.207, 3.321, 15.818], [4.999, 0.106, 11.886], [8.596, 8.668, 12.322], [3.59, 3.255, 9.848], [1.594, 2.156, 5.754], [10.28, 0.24, 6.108], [2.362, 7.375, 8.778], [4.853, 7.871, 9.609], [0.744, 9.219, 15.096], [8.092, 7.309, 8.296], [8.315, 1.504, 9.383], [2.584, 2.531, 13.315], [7.318, 2.496, 11.461], [3.715, 9.208, 7.553], [6.31, 6.916, 13.359], [8.237, 8.076, 10.851], [5.203, 6.975, 5.911], [7.485, 8.056, 13.389], [8.313, 3.641, 7.88], [6.138, 0.332, 10.796], [1.9, 10.569, 11.388], [0.012, 2.103, 7.905], [10.464, 7.33, 9.789], [4.516, 6.73, 7.351], [3.172, 1.799, 6.031], [5.078, 5.465, 5.286], [3.427, 1.845, 7.642], [0.907, 4.958, 11.298], [9.885, 3.26, 10.189], [3.462, 0.288, 5.475], [4.916, 3.97, 7.598], [5.157, 0.608, 13.407], [4.786, 9.009, 11.938], [9.313, 2.744, 8.773], [0.929, 8.518, 13.572], [0.502, 9.185, 8.213], [-0.439, 8.723, 17.502], [3.725, 5.049, 21.677], [1.249, 3.293, 23.435], [4.058, 6.798, 23.489], [9.307, 3.291, 23.49], [1.249, 6.796, 23.436], [8.653, 3.184, 15.937], [9.865, 1.593, 15.502], [2.615, 10.295, 21.962], [6.498, 10.297, 23.434], [5.203, 8.544, 23.064], [-0.049, 5.041, 23.065], [3.725, 1.546, 21.678], [1.197, 8.546, 21.476], [-0.05, 8.542, 23.064], [2.396, 10.124, 19.744], [7.594, 10.32, 19.796], [-0.047, 1.542, 23.065], [7.866, 10.294, 21.962], [9.084, 1.9, 13.688], [5.148, 6.684, 19.5], [8.977, 1.543, 21.677], [4.712, 4.71, 15.281], [6.448, 8.542, 21.477], [2.273, 3.275, 19.86], [1.249, 10.294, 23.435], [-0.395, 1.579, 17.604], [6.499, 6.797, 23.436], [2.208, 4.953, 17.913], [-0.199, 10.296, 19.468], [6.203, 5.016, 19.329], [5.829, 2.992, 14.91], [7.622, 5.135, 17.835], [1.016, 8.594, 19.412], [0.92, 5.032, 19.42], [2.614, 6.798, 21.962], [5.2, 1.544, 23.064], [4.057, 10.295, 23.489], [6.495, 3.294, 23.434], [3.774, 10.38, 17.994], [8.719, 10.348, 18.074], [9.308, 6.792, 23.487], [1.198, 5.045, 21.479], [5.011, 1.551, 17.668], [7.864, 3.292, 21.963], [7.865, 6.793, 21.962], [4.055, 3.298, 23.49], [5.074, 10.379, 19.584], [5.086, 3.346, 19.599], [7.655, 6.78, 19.816], [8.975, 5.04, 21.678], [7.635, 3.326, 19.776], [2.615, 3.297, 21.962], [6.447, 1.544, 21.478], [-0.209, 3.27, 19.507], [5.2, 5.046, 23.066], [8.838, 3.408, 18.046], [6.445, 5.046, 21.479], [7.594, 8.514, 17.901], [1.198, 1.547, 21.477], [8.976, 8.544, 21.675], [8.798, 6.796, 18.169], [4.974, 4.927, 17.356], [2.302, 6.87, 19.768], [6.188, 1.614, 19.426], [-0.374, 5.054, 17.726], [3.726, 8.547, 21.676], [9.307, 10.292, 23.489], [0.954, 1.552, 19.337], [-0.211, 6.9, 19.472], [6.123, 8.525, 19.357], [7.521, 1.556, 17.912], [7.81, 3.733, 13.994], [1.34, 5.219, 16.122], [3.573, 3.217, 18.078], [3.63, 5.024, 13.523], [0.261, 6.856, 15.958], [4.333, 10.413, 15.976], [2.341, 1.419, 17.926], [4.813, 7.337, 13.956], [9.203, 1.618, 11.758], [4.711, 8.584, 17.895], [2.238, 3.326, 11.401], [10.058, 8.078, 12.88], [8.338, 10.763, 15.97], [2.002, 8.483, 17.438], [3.161, 6.094, 15.823], [6.261, 1.086, 15.869], [0.712, 3.551, 15.157], [8.778, 10.236, 12.15], [3.242, 10.624, 14.274], [3.634, 6.738, 17.906]]}, "run_times": ["melt and quench of 2 cells with the learned potential PET-MAD, 64 runs (164 atoms): 2,024 to 5,140 s each on 4 vCPUs (AMD EPYC, Intel Xeon).", "r²SCAN relaxation, 128 runs (164 atoms): 130 to 1,020 s each on 16 vCPUs (AMD EPYC, Intel Xeon).", "HSE06 single point, 4 runs (164 atoms): 425 to 596 s each on 16 vCPUs (AMD EPYC)."]}